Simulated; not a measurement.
{"formula": "La2NiBi4", "space_group": "P-4m2", "property": "electric field gradients and quadrupole couplings", "method": {"name": "r²SCAN+rVV10", "program": "our DFT code", "known_error": "In our tests on 74 crystals, 83 quadrupole couplings of various elements lay typically 10% from the measured ones, and within 25% four times in five, though small ones can be far off."}, "notes": ["The gradients are for atoms at rest. Vzz is the tensor's principal value of largest size. A coupling is the size of eQVzz/h, for the isotope's tabulated quadrupole moment Q (Stone, IAEA, INDC(NDS)-0833, 2021, and for Bi arXiv:2503.19488). A site's number counts its element's sites in the structure's order. The gradients are calculated with harder PAW data than usual, which can change the gradients at elements other than Bi by about a tenth.", "Spin–orbit coupling is left out, which can move the gradients at and beside Bi. In our tests it moved some heavy elements' by next to nothing, and Bi's in Bi₂Se₃ by over half.", "The gradient at Ni is less sure than the known error says. In our repeats of gradients over 0.3 × 10²¹ V/m² that passed our other checks, our DFT code's and VASP's sizes differed by over a quarter at 17 of 48 sites of Ni and 12 of 44 of Ir, against 4% of all others."], "caution": "Some of these results are doubtful; see the notes after them.", "structure": {"cell": {"a": 4.546, "c": 9.899}, "sites": [["La", "2g", 0, 0.5, 0.2301], ["Ni", "1a", 0, 0, 0], ["Bi", "1c", 0.5, 0.5, 0.5], ["Bi", "1d", 0, 0, 0.5], ["Bi", "2g", 0, 0.5, 0.8744]], "relaxed_in": "r²SCAN+rVV10", "starting_structure": "a calculated one, made by putting other elements into a structure from the Materials Project or the Crystallography Open Database and relaxing it with the learned potential PET-OMat"}, "values": {"sites": {"La": {"Vzz_1e21_V_per_m2": -1.42, "asymmetry": 0.17, "isotope": "139La", "quadrupole_coupling_size_MHz": 7.08, "highest_NQR_line_MHz": 1.51}, "Ni": {"Vzz_1e21_V_per_m2": 0.73, "asymmetry": 0.0, "isotope": "61Ni", "quadrupole_coupling_size_MHz": 2.86, "highest_NQR_line_MHz": 1.43}, "Bi1": {"Vzz_1e21_V_per_m2": -87.8, "asymmetry": 0.0, "Vzz_axis": "along c", "isotope": "209Bi", "quadrupole_coupling_size_MHz": 895, "highest_NQR_line_MHz": 149}, "Bi2": {"Vzz_1e21_V_per_m2": -88.3, "asymmetry": 0.0, "Vzz_axis": "along c", "isotope": "209Bi", "quadrupole_coupling_size_MHz": 901, "highest_NQR_line_MHz": 150}, "Bi3": {"Vzz_1e21_V_per_m2": 23.5, "asymmetry": 0.07, "Vzz_axis": "along c", "isotope": "209Bi", "quadrupole_coupling_size_MHz": 239, "highest_NQR_line_MHz": 39.9}}}, "ground_state": {"method": "r²SCAN+rVV10", "program": "our DFT code", "energy_above_hull_meV_per_atom": 9, "magnetic_order": "none"}, "notes_on_the_results": {"notes": ["By Löwdin's projections, Bi1's p orbital along the axis of Vzz holds 1.37 electrons, and the two across it 0.99 each on average; Bi2's p orbital along the axis of Vzz holds 1.36 electrons, and the two across it 0.97 each on average; Bi3's p orbital along the axis of Vzz holds 1.16 electrons, and the two across it 1.23 each on average. These counts move charge from anions to cations, so they compare only between sites with like neighbours, and to about 0.03 electron. In our tests such counts followed large changes of a gradient, but not always those of about 10%.", "At La and Ni, a coarser mesh of k-points may change the gradient by up to a quarter, or by 0.04 × 10²¹ V/m² where it is small."]}, "run_times": {"this_property": ["Our DFT code, r²SCAN+rVV10 single point with electric field gradients, 2 runs (7 atoms, 800 eV cutoff): 41 s (968 k-points) and 81 s (1,960 k-points) on 16 vCPUs (AMD EPYC).", "Our DFT code, r²SCAN+rVV10 single point (7 atoms, 432 k-points): 39 s on 4 vCPUs (AMD EPYC).", "Together these used 35 vCPU-minutes."]}}